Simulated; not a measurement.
{"formula": "RbNdSe2", "space_group": "R-3m", "property": "Seebeck coefficient against doping and temperature", "of": {"carriers": "holes"}, "method": {"name": "Boltzmann equation at a constant relaxation time, on HSE06's bands without spin–orbit coupling, as our own script fitted them to its levels and r²SCAN's", "program": "Our DFT code and BoltzTraP2 26.3.1", "known_error": "In our only tests with gaps over 1 eV in r²SCAN, on three oxides and TiCoSb, whose gaps reach 2.2 eV, it fell short of all 14 measured coefficients, typically by a third. Those tests were with spin–orbit coupling."}, "notes": ["BoltzTraP2 interpolated the bands from 299 k-points that symmetry leaves distinct, and misses further points near the edges by about 2 meV.", "Each mass is that of one parabolic band with as many holes and the same conductivity or Seebeck coefficient.", "The values without an axis are for grains of all orientations side by side.", "While one sign of carrier conducts, the coefficient depends on how the relaxation time changes with energy, and not on its length. The second set of values has scattering in proportion to the density of states, which in doped crystals missed measurements by more, nearly always falling short, and sometimes had the wrong sign.", "Doping only moves the Fermi level in the static crystal's bands, which is crude at 10²¹ per cm³. Phonon drag and polarons are left out, and whether the crystal can be so doped or so heated isn't calculated.", "The remaining notes are on the crystal's structure and ground state.", "Nd is calculated as trivalent, with its 4f electrons held in the core, so their moment and levels are left out. Its PAW file is pslibrary's, regenerated with an added f projector that was set by agreement with VASP.", "The gap in r²SCAN+rVV10 is usually too narrow, but the 4f levels that are left out, above all Pr's and Tb's, can really lie inside a wide gap, and make the real one narrower still."], "caution": "Some of these results are doubtful; see the notes after them.", "values": {"net_doping_per_cm3": [1e+18, 1e+19, 1e+20, 1e+21], "seebeck_coefficient_microvolt_per_K": {"300 K": [540, 344, 162, 36], "600 K": [635, 437, 245, 95], "900 K": [702, 504, 310, 147]}, "seebeck_coefficient_with_scattering_by_density_of_states_microvolt_per_K": {"300 K": [478, 283, 109, -5], "600 K": [570, 372, 182, 22], "900 K": [626, 428, 233, 60]}, "seebeck_coefficient_by_axis_microvolt_per_K": {"a": {"300 K": [543, 347, 165, 33], "600 K": [636, 438, 245, 88], "900 K": [699, 502, 307, 142]}, "c": {"300 K": [510, 313, 128, 111], "600 K": [624, 427, 242, 176], "900 K": [733, 536, 347, 202]}}, "conductivity_over_relaxation_time_1e18_per_ohm_m_s": {"300 K": [0.039, 0.39, 3.8, 25], "600 K": [0.033, 0.33, 3.2, 23], "900 K": [0.026, 0.26, 2.6, 20]}, "conductivity_over_relaxation_time_by_axis_1e18_per_ohm_m_s": {"a": {"300 K": [0.054, 0.54, 5.2, 36], "600 K": [0.046, 0.46, 4.4, 32], "900 K": [0.037, 0.37, 3.6, 28]}, "c": {"300 K": [0.01, 0.1, 0.85, 3.2], "600 K": [0.0068, 0.067, 0.61, 4.8], "900 K": [0.0057, 0.057, 0.56, 5.2]}}, "fermi_level_below_the_valence_band_top_eV": {"300 K": [-0.1, -0.03, 0.04, 0.21], "600 K": [-0.26, -0.14, -0.01, 0.18], "900 K": [-0.44, -0.27, -0.08, 0.14]}, "conductivity_mass_in_electron_masses": {"300 K": [0.72, 0.72, 0.75, 1.1], "600 K": [0.86, 0.86, 0.89, 1.2], "900 K": [1.1, 1.1, 1.1, 1.4]}, "seebeck_mass_in_electron_masses": {"300 K": [1.4, 1.4, 1.5, 1.2], "600 K": [1.5, 1.5, 1.5, 1.7], "900 K": [1.7, 1.7, 1.7, 2.0]}, "highest_power_factor_over_relaxation_time_1e10_W_per_m_K2_s": {"300 K": 10, "600 K": 23, "900 K": 43}, "doping_at_that_power_factor_per_cm3": {"300 K": 1e+20, "600 K": 3e+20, "900 K": 1e+21}, "seebeck_coefficient_at_that_power_factor_microvolt_per_K": {"300 K": 139, "600 K": 156, "900 K": 147}, "gap_of_these_bands_eV": 2.65}, "structure": {"cell": {"a": 4.335, "c": 23.738}, "sites": [["Rb", "3a", 0, 0, 0], ["Nd", "3b", 0, 0, 0.5], ["Se", "6c", 0, 0, 0.2346]], "relaxed_in": "r²SCAN+rVV10", "starting_structure": "a measured one from the Crystallography Open Database"}, "ground_state": {"method": "r²SCAN+rVV10", "program": "our DFT code", "energy_above_hull_meV_per_atom": 0, "magnetic_order_without_4f_moments": "none"}, "notes_on_the_results": {"notes": ["The bands are r²SCAN's, corrected by a fit to HSE06's own levels at 56 k-points. Near the edges the fit misses a point that is left out of it by about 1 meV, on average.", "The bands have a gap of 2.65 eV, against a gap of 2.21 eV in r²SCAN. The 4f electrons of Nd are held in the core. That leaves out their moments, which would scatter the carriers, and their levels, which may lie in the gap and trap them.", "Within 0.3 eV of their top, the valence bands have maxima at Γ (one valley, shared by 2 bands) and at Γ (one valley, 0.27 eV lower).", "These bands leave out spin–orbit coupling, which our DFT code can't give with the PAW files that we made to hold 4f in the core. It would change the coefficient wherever it splits or moves a band's edge, and may well split the holes', which several bands share. In VASP's r²SCAN, the bands have a gap of 2.07 eV with it, and a gap of 2.22 eV without.", "The highest power factor is sought among the dopings of 10¹⁷ to 10²¹ per cm³ that give the coefficient the carriers' own sign, and leave the Fermi level within 0.5 eV of the gap. At 900 K it is still rising at one of those limits."]}, "run_times": {"this_property": ["Our DFT code, r²SCAN single point, 2 runs (4 atoms): 5 s (81 k-points) and 9 s (338 k-points) on 4 vCPUs (AMD EPYC).", "Our DFT code, r²SCAN single point with band energies, 7 runs (4 atoms, 81 k-points): from 5 s (bands at 8 k-points) to 13 s (bands at 132 k-points) on 4 vCPUs (AMD EPYC), summing to 59 s.", "Gaussian-process model of a hybrid's correction to the bands, 3 runs: 1 to 2 s each on 4 vCPUs (AMD EPYC), summing to 5 s.", "Our DFT code, HSE06 single point with band energies, 2 runs (4 atoms, 49 k-points, light settings): 73 s (bands at 20 k-points) and 1.8 min (bands at 28 k-points) on 16 vCPUs (AMD EPYC).", "BoltzTraP2, band interpolation and Boltzmann transport (4 atoms, 5 bands, 299 irreducible k-points): 6 s on 4 vCPUs (AMD EPYC).", "BoltzTraP2, band interpolation and search for valleys (4 atoms, 5 bands, 299 irreducible k-points): 4 s on 4 vCPUs (AMD EPYC).", "Together these used 54 vCPU-minutes."]}}